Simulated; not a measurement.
{"material": "amorphous SiO₂/largely crystalline HfO₂ with an oxide layer of 75% Tb and 25% Sc", "family": "dipole layers between amorphous silica and largely crystalline hafnia", "design": {"dopant": "Sc", "codopant": "Tb", "share": 75}, "added_cations_1e14_per_cm2": {"Sc": 1.81, "Tb": 5.44}, "method": "Learned potentials made this structure. NEP89 quenched the two films, and PET-MAD relaxed them, and then, with every mass set to 25 u, melted the middle of the stack at 5000 K, held it at 3200 K for 4.5 ps, cooled it to 1400 K in 9 ps and then to 100 K, and relaxed it. r²SCAN in our DFT code at 500 eV (PAW, Γ point, dipole correction) then relaxed it for up to 12 steps, towards 0.12 eV/Å. Atoms tagged 0 stayed where the potentials put them, and those tagged 2 moved as one body. The undoped stacks' and crystalline oxides' values were calculated beforehand in our DFT code, with the same PAW files. A threshold shift is the vacuum step of a blank, which is the same stack with a layer of HfO₂, less this stack's. The learned potential is poor for open 4f shells, so it melted Y in place of Tb, and only the DFT relaxation tells the two apart. There Tb is trivalent, with its 4f electrons held in the core, so their levels are left out of the gap.", "check_against_measurements": "This method missed its check: for six elements, differences between mean shifts were 0.32 V off, where 0.25 was allowed and predicting no change gives 0.44. That supports a large change's direction, and not its size. The other quantities are unchecked. Measured with Sc alone, in other stacks: −0.05 V for a whole film of its oxide, with fixed charge taken out (Adachi et al., ECS Transactions 11(4), 157, 2007). No measured shift was compared for Tb.", "limits": "There is no silicon channel, gate metal or fixed charge, and the layer was put at the interface by hand. The potentials have no explicit long-range electrostatics. PET-MAD's energies favour large dipoles more than r²SCAN's do, so it probably exaggerates differences between layers. The slab's free faces can set its gap. The melt's height is fixed by an assumed volume for each oxide, which the added thickness mostly repeats.", "note": "This is one small glass. Its step scatters from glass to glass by 0.6 to 1.2 V, depending on the layer, so only the mean of many is a prediction. A state's shares are as our DFT code divides it among the atoms, and another division would give other shares.", "caution": "Some of these results are doubtful; see the notes after them.", "zero_of_the_shifts": "The blank only adds HfO₂ to HfO₂, which should shift nothing, yet its vacuum step lies 0.26 ± 0.05 V from that of the stack with no layer, for an unknown cause. So the zero of these shifts is unsure by about that much, and those from the blank were mostly more negative than the measured ones. This layer's mean shift is negative from the blank and positive from the stack with no layer, so the calculation doesn't show which way it moves a threshold.", "threshold_shift_of_all_cells_V": {"mean": -0.254, "standard_error": 0.078, "cells": 127, "mean_from_the_stack_with_no_layer": 0.014}, "r2SCAN": {"vacuum_step_hafnia_less_silica_eV": -1.368, "slab_gap_eV": 4.192, "highest_filled_state_shares": {"O": 0.96, "Si": 0.01, "Hf": 0.03, "Tb": 0.0, "Sc": 0.0}, "lowest_empty_state_shares": {"O": 0.39, "Si": 0.0, "Hf": 0.61, "Tb": 0.0, "Sc": 0.0}, "threshold_shift_V": -0.257, "largest_force_left_eV_per_angstrom": 0.103, "dopants": {"Sc": {"effective_coordination_number": 5.81, "oxygen_bond_angstrom": 2.132, "share_of_its_oxygens_on_Si": 0.0, "share_of_its_oxygens_on_Hf": 0.83}, "Tb": {"effective_coordination_number": 5.45, "oxygen_bond_angstrom": 2.286, "share_of_its_oxygens_on_Si": 0.58, "share_of_its_oxygens_on_Hf": 0.42}}, "Si_O_Si_bridges": 41, "oxygens_on_one_Si": 14, "O_O_bonds": 0}, "structure_from_the_learned_potentials": {"cell_angstrom": [10.5, 10.5, 29.0], "elements": "O Si O O O O O O O O O O O Si Si Si O O Si Si O O O O Si Si O Si Si O Si O Si O O O O Si O Si Si O O O Si O O O O O Si O O O O O O O Si O Si O Si O O Si Si Si Si O O O O Hf O O O Hf O O O Hf O O Hf O O Hf Hf O O Hf O O O O Hf O O O O Hf Hf O Hf O Hf Hf O Hf O O O Hf O O Hf O O Hf O O O Hf Hf O Hf O O O O Hf Hf O O Hf O O O O O Hf O O O O O O Tb Tb O Sc O Tb O O O Tb O Tb Sc Tb O O", "tags": "10011000111011110011001000001110011011000111110101101001111000011100110012112122211122112221111112212122222121121222112122112111221221122111222111111111111111111111", "positions_angstrom": [[7.676, 8.918, 12.307], [8.002, 7.991, 5.984], [7.133, 3.147, 7.355], [7.95, 6.478, 9.339], [0.724, 4.391, 9.6], [8.863, 3.274, 5.447], [6.727, 7.056, 5.597], [1.797, 2.548, 8.434], [9.295, 6.874, 12.404], [5.308, 9.55, 13.59], [1.762, 6.683, 10.586], [3.029, 1.208, 6.52], [10.306, 9.258, 12.538], [6.798, 10.04, 13.115], [3.952, 2.471, 15.518], [2.83, 7.69, 11.26], [7.755, 9.486, 5.322], [6.931, 1.698, 5.098], [4.598, 5.32, 11.418], [1.296, 9.792, 12.911], [6.109, 5.636, 7.73], [7.339, 0.576, 7.458], [7.331, 6.025, 14.119], [2.779, 5.827, 8.336], [5.842, 5.8, 6.143], [6.678, 1.872, 8.225], [9.803, 2.257, 7.903], [6.895, 0.259, 5.9], [4.772, 9.091, 9.406], [9.294, 4.492, 13.73], [8.932, 6.058, 13.761], [10.271, 7.116, 8.115], [10.006, 3.238, 6.584], [1.579, 0.585, 11.95], [4.542, 1.698, 11.006], [5.298, 10.439, 5.902], [5.798, 5.456, 10.368], [5.962, 1.055, 10.792], [10.113, 4.796, 7.03], [2.876, 5.554, 6.736], [8.895, 7.682, 8.773], [6.955, 1.923, 9.799], [2.694, 2.74, 14.54], [5.808, 10.06, 10.149], [9.128, 8.394, 11.817], [10.018, 1.657, 13.248], [8.03, 8.326, 7.568], [3.286, 4.618, 10.658], [1.516, 6.285, 6.151], [2.166, 6.762, 14.887], [0.482, 1.846, 11.978], [4.183, 9.732, 8.068], [6.766, 0.88, 12.185], [0.881, 2.665, 5.935], [4.234, 6.1, 6.012], [9.25, 8.487, 10.167], [2.311, 8.528, 12.538], [3.439, 8.741, 10.242], [2.071, 5.308, 9.739], [3.01, 3.944, 6.542], [10.464, 6.344, 6.691], [6.355, 4.455, 5.328], [4.367, 0.51, 7.105], [7.65, 9.764, 17.047], [10.408, 1.983, 10.445], [6.359, 6.335, 9.143], [2.219, 2.569, 6.854], [7.271, 3.165, 5.742], [0.361, 2.806, 9.142], [5.569, 7.73, 9.128], [9.401, 7.14, 5.685], [5.075, 1.674, 8.008], [6.97, 4.813, 16.499], [9.129, 10.069, 23.474], [3.871, 1.672, 20.176], [1.815, 4.146, 18.909], [5.628, 8.605, 22.081], [8.937, 5.966, 19.576], [2.129, 0.828, 21.894], [2.129, 3.354, 22.082], [7.379, 0.862, 23.85], [7.424, 6.678, 16.14], [0.688, 8.869, 16.519], [3.922, 3.587, 16.685], [7.378, 7.487, 22.37], [3.877, 6.113, 23.842], [0.16, 9.998, 19.731], [1.974, 10.435, 16.414], [2.129, 10.07, 23.475], [3.88, 8.921, 23.902], [9.127, 0.823, 21.891], [3.7, 3.072, 18.565], [9.21, 1.74, 18.065], [1.734, 10.135, 14.405], [2.554, 9.77, 18.477], [8.044, 2.501, 15.937], [5.85, 0.882, 19.745], [3.879, 0.863, 23.845], [2.129, 8.603, 22.083], [5.908, 7.81, 15.601], [5.629, 6.079, 21.889], [2.176, 5.93, 19.698], [3.878, 2.238, 22.375], [9.128, 3.348, 22.086], [5.629, 4.822, 23.471], [7.376, 3.673, 23.901], [3.877, 7.489, 22.372], [0.409, 3.119, 17.799], [7.378, 8.921, 23.897], [3.848, 8.298, 18.155], [2.055, 1.755, 18.163], [0.38, 3.67, 23.901], [7.446, 2.079, 20.269], [5.63, 10.072, 23.474], [9.13, 8.6, 22.082], [0.376, 6.111, 23.85], [9.156, 0.777, 19.823], [3.789, 7.322, 20.15], [9.132, 6.072, 21.89], [1.807, 0.576, 19.825], [2.123, 6.077, 21.892], [3.879, 3.672, 23.9], [5.255, 2.441, 14.561], [0.88, 6.865, 16.243], [0.378, 7.483, 22.376], [9.443, 4.302, 18.587], [5.671, 5.976, 19.8], [0.334, 6.668, 20.069], [0.379, 8.92, 23.902], [7.378, 6.114, 23.842], [4.109, 4.718, 19.655], [2.128, 4.821, 23.474], [7.378, 2.235, 22.376], [2.307, 6.849, 17.893], [0.562, 1.588, 16.136], [0.379, 2.235, 22.375], [5.628, 3.355, 22.08], [7.504, 10.085, 19.902], [5.312, 9.779, 18.502], [7.144, 4.782, 19.401], [5.631, 0.829, 21.893], [9.129, 4.82, 23.474], [0.376, 0.86, 23.846], [0.365, 2.044, 20.254], [8.507, 7.06, 17.908], [7.364, 7.256, 20.284], [0.589, 4.541, 16.376], [1.375, 3.169, 12.3], [0.535, 3.27, 14.48], [5.739, 10.107, 15.921], [5.701, 2.296, 18.317], [7.171, 8.642, 18.614], [4.05, 6.802, 11.956], [7.049, 3.73, 14.499], [3.624, 8.921, 16.226], [3.835, 0.97, 16.172], [9.456, 6.787, 15.179], [3.536, 2.739, 12.497], [5.649, 7.156, 18.178], [4.014, 7.819, 14.325], [7.6, 3.305, 17.91], [9.034, 0.59, 15.94], [4.964, 4.433, 12.676], [7.496, 10.46, 14.504]]}, "structure_after_r2SCAN": {"cell_angstrom": [10.5, 10.5, 29.0], "elements": "O Si O O O O O O O O O O O Si Si Si O O Si Si O O O O Si Si O Si Si O Si O Si O O O O Si O Si Si O O O Si O O O O O Si O O O O O O O Si O Si O Si O O Si Si Si Si O O O O Hf O O O Hf O O O Hf O O Hf O O Hf Hf O O Hf O O O O Hf O O O O Hf Hf O Hf O Hf Hf O Hf O O O Hf O O Hf O O Hf O O O Hf Hf O Hf O O O O Hf Hf O O Hf O O O O O Hf O O O O O O Tb Tb O Sc O Tb O O O Tb O Tb Sc Tb O O", "tags": "10011000111011110011001000001110011011000111110101101001111000011100110012112122211122112221111112212122222121121222112122112111221221122111222111111111111111111111", "positions_angstrom": [[7.522, 8.89, 12.212], [8.002, 7.991, 5.984], [7.133, 3.147, 7.355], [7.942, 6.478, 9.339], [0.689, 4.379, 9.576], [8.863, 3.274, 5.447], [6.727, 7.056, 5.597], [1.797, 2.548, 8.434], [9.12, 6.834, 12.327], [5.104, 9.475, 13.469], [1.694, 6.672, 10.529], [3.029, 1.208, 6.52], [10.157, 9.199, 12.554], [6.607, 9.964, 13.048], [3.72, 2.396, 15.457], [2.759, 7.672, 11.207], [7.755, 9.486, 5.322], [6.931, 1.698, 5.098], [4.543, 5.295, 11.392], [1.158, 9.736, 12.855], [6.109, 5.636, 7.73], [7.339, 0.576, 7.458], [7.109, 5.963, 13.981], [2.779, 5.827, 8.336], [5.842, 5.8, 6.143], [6.678, 1.872, 8.225], [9.803, 2.257, 7.903], [6.895, 0.259, 5.9], [4.754, 9.08, 9.404], [9.078, 4.428, 13.606], [8.713, 5.99, 13.652], [10.271, 7.116, 8.115], [10.006, 3.238, 6.584], [1.449, 0.503, 11.87], [4.479, 1.729, 10.928], [5.298, 10.439, 5.902], [5.756, 5.452, 10.36], [5.897, 1.065, 10.772], [10.113, 4.796, 7.03], [2.876, 5.554, 6.736], [8.895, 7.682, 8.773], [6.933, 1.914, 9.804], [2.469, 2.684, 14.491], [5.768, 10.061, 10.152], [8.992, 8.369, 11.782], [9.859, 1.584, 13.121], [8.03, 8.326, 7.568], [3.229, 4.595, 10.64], [1.516, 6.285, 6.151], [1.913, 6.67, 14.785], [0.374, 1.778, 11.898], [4.183, 9.732, 8.068], [6.629, 0.871, 12.206], [0.881, 2.665, 5.935], [4.234, 6.1, 6.012], [9.213, 8.508, 10.151], [2.175, 8.476, 12.474], [3.413, 8.728, 10.227], [2.033, 5.293, 9.711], [3.01, 3.944, 6.542], [10.464, 6.344, 6.691], [6.355, 4.455, 5.328], [4.367, 0.51, 7.105], [7.409, 9.651, 17.011], [10.345, 1.931, 10.364], [6.35, 6.334, 9.146], [2.219, 2.569, 6.854], [7.271, 3.165, 5.742], [0.348, 2.796, 9.122], [5.561, 7.728, 9.126], [9.401, 7.14, 5.685], [5.075, 1.674, 8.008], [6.704, 4.688, 16.323], [8.807, 9.878, 23.351], [3.565, 1.515, 20.062], [1.52, 3.99, 18.804], [5.307, 8.415, 21.957], [8.622, 5.801, 19.448], [1.807, 0.638, 21.771], [1.808, 3.163, 21.959], [7.058, 0.672, 23.726], [7.167, 6.553, 16.016], [0.43, 8.808, 16.395], [3.698, 3.524, 16.616], [7.056, 7.296, 22.247], [3.555, 5.922, 23.718], [-0.147, 9.85, 19.581], [1.74, 10.356, 16.349], [1.808, 9.88, 23.352], [3.558, 8.73, 23.778], [8.805, 0.632, 21.768], [3.408, 2.918, 18.46], [8.919, 1.608, 17.944], [1.597, 10.091, 14.337], [2.3, 9.635, 18.394], [7.758, 2.367, 15.808], [5.546, 0.719, 19.627], [3.557, 0.672, 23.722], [1.807, 8.413, 21.96], [5.68, 7.734, 15.513], [5.308, 5.889, 21.766], [1.871, 5.778, 19.58], [3.557, 2.047, 22.251], [8.807, 3.158, 21.962], [5.307, 4.631, 23.347], [7.054, 3.482, 23.777], [3.556, 7.298, 22.249], [0.113, 3.005, 17.682], [7.056, 8.73, 23.774], [3.56, 8.147, 18.043], [1.758, 1.602, 18.049], [0.058, 3.479, 23.777], [7.137, 1.911, 20.152], [5.308, 9.881, 23.351], [8.809, 8.409, 21.959], [0.054, 5.92, 23.727], [8.839, 0.616, 19.692], [3.481, 7.162, 20.031], [8.81, 5.882, 21.766], [1.492, 0.427, 19.71], [1.801, 5.886, 21.768], [3.558, 3.481, 23.777], [4.992, 2.355, 14.454], [0.628, 6.78, 16.136], [0.057, 7.293, 22.252], [9.122, 4.159, 18.443], [5.361, 5.817, 19.671], [0.02, 6.492, 19.954], [0.058, 8.729, 23.778], [7.056, 5.923, 23.718], [3.8, 4.56, 19.546], [1.807, 4.63, 23.35], [7.056, 2.045, 22.252], [2.0, 6.722, 17.786], [0.318, 1.529, 16.026], [0.058, 2.044, 22.251], [5.307, 3.164, 21.956], [7.194, 9.916, 19.823], [5.035, 9.618, 18.382], [6.818, 4.629, 19.232], [5.31, 0.638, 21.77], [8.807, 4.63, 23.351], [0.055, 0.67, 23.722], [0.043, 1.884, 20.134], [8.221, 6.912, 17.795], [7.046, 7.08, 20.162], [0.314, 4.473, 16.302], [1.254, 3.103, 12.227], [0.316, 3.2, 14.385], [5.498, 10.021, 15.869], [5.411, 2.116, 18.192], [6.871, 8.487, 18.518], [3.96, 6.765, 11.918], [6.824, 3.632, 14.312], [3.386, 8.827, 16.138], [3.603, 0.906, 16.126], [9.216, 6.692, 15.086], [3.427, 2.704, 12.47], [5.34, 6.997, 18.051], [3.808, 7.728, 14.249], [7.299, 3.16, 17.736], [8.814, 0.453, 15.883], [4.899, 4.396, 12.647], [7.284, 10.299, 14.462]]}, "notes_on_the_results": {"known_limit": "Where our DFT code holds a lanthanide's 4f shell in the core, it uses pslibrary's PAW files with an added f projector. That projector was set by agreement with VASP, so a repeat in VASP isn't wholly independent. "}, "run_times": ["melt and quench of 2 cells with the learned potential PET-MAD, 64 runs (164 atoms): 1,965 to 4,419 s each on 4 vCPUs (AMD EPYC, Intel Xeon).", "r²SCAN relaxation in our DFT code, 128 runs (164 atoms): 109 to 863 s each on 16 vCPUs (AMD EPYC, Intel Xeon).", "HSE06 single point in our DFT code, 4 runs (164 atoms): 542 to 845 s each on 16 vCPUs (AMD EPYC, Intel Xeon)."]}